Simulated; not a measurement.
{"formula": "CoUS3", "space_group": "Pnma", "property": "band gap", "method": {"name": "HSE06, without phonons or spin–orbit coupling", "program": "dft", "known_error": "We have no test on such magnets, and in our tests on four magnetic dioxides of actinides HSE06 missed the measured gap by 0.3 eV on average."}, "notes": ["The least direct gap is taken within one spin.", "HSE06 can open a false gap in a magnetic chalcogenide, pnictide or intermetallic compound of V, Cr, Fe, Co or Ni that is really a metal, or make a real gap far too wide: in one of our tests three times the measured one.", "HSE06 with spin–orbit coupling isn't set up here for magnets.", "Spin–orbit coupling, which is left out, splits a partly filled f shell, and may change this gap markedly.", "Coordinates of k are in the reciprocal axes of the conventional cell.", "The remaining notes are on the crystal's structure and ground state.", "A partly filled 5f shell has several states in r²SCAN, and a calculation can end in one that is up to 0.1 eV per atom above the lowest, with another gap and another ranking of the magnetic orders.", "The ground state's moments on uranium are the spins alone, without the orbital moments that spin–orbit coupling brings. The real moments on uranium, and their order, may be quite different, or they may vanish.", "r²SCAN puts the filled 5f levels of uranium too high and the empty ones too low, which can close a gap, and then makes its magnetic order unreliable.", "Without a U, r²SCAN can turn an insulating sulfide or selenide with moments into a metal, as r²SCAN did GaV₄S₈ in our tests, though most such metals had no gap in HSE06 either.", "r²SCAN can give a metal moments that are too large, or that the real one lacks, and can choose the wrong order."], "values": {"band_gap_eV": 0.63, "gap_type": "indirect", "valence_top_at": "zone-boundary point k = (0, 0.5, 0)", "conduction_bottom_at": "Γ", "least_direct_gap_eV": 0.67, "least_direct_gap_at": "Γ", "band_gap_with_spin_orbit_eV": null}, "structure": {"cell": {"a": 7.027, "b": 8.642, "c": 5.943}, "sites": [["Co", "4a", 0, 0, 0], ["U", "4c", 0.1232, 0.25, 0.4375], ["S", "4c", 0.4701, 0.25, 0.6307], ["S", "8d", 0.1735, 0.5523, 0.6702]], "relaxed_in": "r²SCAN", "starting_structure": "a calculated one from the Open Quantum Materials Database"}, "ground_state": {"method": "r²SCAN", "program": "dft", "energy_above_hull_meV_per_atom": 20, "band_gap_eV": 0.0, "band_gap_with_spin_orbit_eV": 0.0, "magnetic_order": "ferromagnetic"}, "notes_on_the_results": {"notes": ["Both edges belong to the majority spin.", "The structure was relaxed as a metal's, since r²SCAN leaves it no gap."]}, "run_times": {"this_property": ["HSE06 single point with band energies, 2 runs (20 atoms, 54 k-points, spin-polarised): 16 min (bands at 4 k-points) and 28 min (bands at 13 k-points) on 16 vCPUs (AMD EPYC).", "HSE06 single point with band energies (20 atoms, 54 k-points, bands at 13 k-points, spin-polarised): 13 min on 32 vCPUs (AMD EPYC).", "PBEsol+U single point, 2 runs (20 atoms, 8 k-points, spin-polarised): 28 to 34 s each on 4 vCPUs (AMD EPYC).", "PBEsol+U search for the lowest filling of the orbitals (20 atoms, 8 k-points, spin-polarised, light settings): 33 s on 4 vCPUs (AMD EPYC).", "Together these used 19 vCPU-hours."]}}